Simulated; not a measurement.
{"kind": "the pinning of a ferroelectric domain wall by a point defect", "material": "AlN", "phase": "wurtzite (P6₃mc), whose non-polar parent has flat hexagonal layers. That phase is assumed, and needn't be the stable one, nor switch in practice", "condition": "on its own relaxed lattice", "wall": "180° wall on (21-30), an IDB* with a kink every 2½ cells, whose step moves those kinks", "defect": "Mg in place of Al, with a charge of −1", "site": "at (0.333, 0.667, 0) of the non-polar parent's cell", "method": "Plane-wave PAW DFT at 0 K, with no applied field and no zero-point energy, in our DFT code, whose builds are named with the runs below. The main method is r²SCAN+rVV10, on whose forces the structures were relaxed. The periodic cell has 216 sites and two walls, and is 27 Å long. Its vectors are held at the clean cell's, midway through a step. The defect repeats every 8.2 Å along the wall, one to 82 Å², and every energy is for that area. A uniform background balances its charge, with no correction. Its images make a charged sheet, whose field can attract a wall that is more polarisable than a domain. One wall was put at 8 places, 1.0 Å apart. At each, the defect began on its own site, wherever the switching had carried that, and its diffusion wasn't searched. Deep in a domain the defect lies 8.5 Å or more from either wall. Each time DFT relaxed it, the learned potential PET-MAD then relaxed 11 shaken copies, and DFT tried the lowest other forms that it found, and those from the wall's other places, if any. A wall's stated distance leaves out any slide or lean of under a fifth of a step. At its lowest place, the host's moves and any empty site count from a clean cell whose wall lies only about there, which can shift them by 0.1 Å or more. A climbing elastic band joins each place to the next. It began on the clean wall's path, and on another too where PET-MAD found a lower one from other orders of the moving rows. The values in r²SCAN, PBEsol, LDA and HSE06 are single points on the main method's structures, stretched to each one's own lattice, which tend to agree better than separate relaxations would. Our DFT code's energies are on a shifted 2×2×1 k-mesh, at a cutoff of 540 eV (510 in HSE06). Its search for lower electronic states was on for each of those points, which were closed shells, without spin.", "numerical_checks": "For 55 cases in AlN, GaN and ZnO, a cell of 1.5 or 2 times the area, with longer columns, changed 54 bindings by 0.012 eV on average (7% of their mean size, and 0.15 eV at most, though some under 0.04 eV rose by half or more), and one by 0.22 eV, or 46% (GaN's N vacancy with a charge of +3, which took another form in the wider cell). But the barrier through the defect, less the clean wall's, fell in 46 of the 47 that have one, on average by about 100% of its mean size, and in nine enough to change its sign. For three defects in PbTiO₃, at 2.25 times the area, those two changes were 27% and 87%. For six at HfO₂'s Pbca wall, at twice the area, they were 7% and 104%, and for a charged vacancy the second changed sign. At another of HfO₂'s (010) walls three bindings fell by 8 to 38%, most for a charged vacancy that had held the wall partway through a step. So barriers, and such bindings, hold only for the cell that is named. Other walls of fluorites, and the niobates, hadn't been compared so. In 16 cases VASP's bindings on the same structures differed by 4% on average. Three times as many shaken copies changed none of 15 defects in AlN, HfO₂ and PbTiO₃ by over 1 meV, but shakes can miss a lower form altogether. Only fluorites can have had such starts, and the method says if they did. ", "series": ["The 180° wall on (21-30), an IDB* with a kink every 2½ cells, whose step moves those kinks, in AlN, on its own relaxed lattice, with a defect at (0.333, 0.667, 0) of the non-polar parent's cell, in a supercell of 216 sites, changing the defect", "The 180° wall on (21-30), an IDB* with a kink every 2½ cells, whose step moves those kinks, in AlN, with Mg in place of Al, with a charge of −1, at (0.333, 0.667, 0) of the non-polar parent's cell, changing the biaxial strain", "The 180° wall on (21-30), an IDB* with a kink every 2½ cells, whose step moves those kinks, in AlN, with Mg in place of Al, with a charge of −1, at (0.333, 0.667, 0) of the non-polar parent's cell, changing the cell's width"], "lab_check": "No measured barrier or binding energy was found, nor any directly measured wall energy, so those are unchecked. The main method met five of six marks on walls' structure and gap, which were set beforehand. At GaN's (10-10) wall one domain's Ga layers lie 7.5 pm along c from the other's N layers, against a measured 8 ± 1 (7% less), and the wall expands by 4.7 pm, against 0 ± 4, which is the miss (1.7% of the planes' spacing; Labat et al., doi:10.1021/acsnano.5b03857). That plane is lower than (11-20), as is seen. The gap there is unchanged within 0.4%, where luminescence suggests a fall of 0.55% (arXiv:1607.04036). That met its mark only barely, so small changes of a gap shouldn't be trusted. In GaN with 31% Sc, the steps between facing columns are 2% larger for the metals, and 15% smaller for N, than those imaged in a film that its authors modelled at that share (arXiv:2312.08645).", "frame": "The wall lies in the xy plane, with the domain A above it and B below, and a step moves it upwards, so that B grows. From the non-polar parent, A's cations are shifted against its anions towards +x, and B's towards −x, and at a 90° wall both towards +z as well. A row is a line of atoms along x.", "meanings": "The binding energy is how far the lowest of the wall's places lies below the defect deep in the domain that it prefers. It's about zero or negative for a defect that repels the wall. The highest climb is the largest rise from any place to a later one as the wall passes, where steps beyond those calculated are taken to have the clean barrier.", "binding_energy_eV": {"r²SCAN+rVV10": 0.069, "r²SCAN": 0.064, "PBEsol": 0.073, "LDA": 0.077, "HSE06": 0.069}, "energy_deep_in_B_less_that_deep_in_A_eV": {"r²SCAN+rVV10": 0.0, "r²SCAN": 0.0, "PBEsol": 0.0, "LDA": 0.0, "HSE06": 0.0}, "clean_wall's_barrier_eV": {"r²SCAN+rVV10": 1.025, "r²SCAN": 1.027, "PBEsol": 0.94, "LDA": 0.976, "HSE06": 1.011}, "barrier_of_the_step_through_the_defect_upwards_and_downwards_eV": {"r²SCAN+rVV10": [0.904, 0.912], "r²SCAN": [0.913, 0.92], "PBEsol": [0.833, 0.841], "LDA": [0.859, 0.867], "HSE06": [0.9, 0.908]}, "highest_climb_to_pass_the_defect_upwards_and_downwards_eV": {"r²SCAN+rVV10": [1.181, 1.123], "r²SCAN": [1.179, 1.127], "PBEsol": [1.098, 1.042], "LDA": [1.139, 1.072], "HSE06": [1.169, 1.112]}, "agreement": "The methods agree on the sign of the defect's binding energy to the wall, and span 17% of the largest value. The methods agree on the sign of the barrier of the step through the defect, as the mean of its two directions, less the clean wall's, and span 12% of the largest value. The methods agree on the sign of the highest climb to pass the defect, in the harder direction, less the clean wall's barrier, and span 6% of the largest value.", "as_the_wall_passes": {"states": ["defect deep in A", "wall 3.4 Å below the defect", "top of band 1", "wall 2.4 Å below the defect", "top of band 2", "wall 1.4 Å below the defect", "top of band 3", "wall 0.3 Å below the defect", "top of band 4", "wall 0.7 Å above the defect", "top of band 5", "wall 1.7 Å above the defect", "top of band 6", "wall 2.7 Å above the defect", "top of band 7", "wall 3.7 Å above the defect", "defect deep in B"], "energies_eV": {"r²SCAN+rVV10": [0.0, -0.036, 1.002, 0.05, 1.051, -0.069, 0.949, -0.003, 0.901, -0.011, 1.107, 0.116, 1.113, 0.076, 1.037, -0.011, 0.0], "r²SCAN": [0.0, -0.036, 1.003, 0.05, 1.059, -0.064, 0.957, 0.003, 0.915, -0.005, 1.116, 0.116, 1.115, 0.075, 1.038, -0.011, 0.0], "PBEsol": [0.0, -0.03, 0.921, 0.049, 0.968, -0.073, 0.861, -0.013, 0.821, -0.02, 1.019, 0.108, 1.025, 0.071, 0.953, -0.009, 0.0], "LDA": [0.0, -0.03, 0.958, 0.05, 0.995, -0.077, 0.893, -0.016, 0.843, -0.024, 1.045, 0.11, 1.062, 0.072, 0.99, -0.009, 0.0], "HSE06": [0.0, -0.034, 0.988, 0.05, 1.043, -0.069, 0.936, -0.003, 0.897, -0.011, 1.099, 0.115, 1.1, 0.074, 1.024, -0.01, 0.0]}}, "in_r²SCAN+rVV10": {"clean_wall_energy_mJ_per_m2": 292, "single_domain": {"lattice_Å": {"a": 3.104, "c": 4.973}, "change_of_polarisation_as_the_wall_passes_by_Berry_phases_µC_per_cm2": 269.7}, "deep_in_A": {"Mg in place of Al": {"distances_to_the_nearest_counter_ions_Å": [2.02, 2.02, 2.02, 2.05, 3.05], "Bader_charge": 1.69}, "furthest_move_of_a_host_atom": "N, by 0.15 Å"}, "deep_in_B": {"Mg in place of Al": {"distances_to_the_nearest_counter_ions_Å": [2.02, 2.02, 2.02, 2.05, 3.05], "Bader_charge": 1.69}, "furthest_move_of_a_host_atom": "N, by 0.15 Å"}, "at_the_lowest_of_the_wall's_places": {"Mg in place of Al": {"distances_to_the_nearest_counter_ions_Å": [1.99, 2.0, 2.01, 2.12, 2.98], "Bader_charge": 1.69}, "furthest_move_of_a_host_atom": "N, by 0.15 Å"}}, "from_the_last_filled_level_to_the_first_empty_one_on_the_k-mesh_deep_in_A_deep_in_B_and_at_the_lowest_place_eV": {"about": "The charged sheet bends the bands across this cell, which can narrow these by 1 eV or more, and in a squat cell its images can widen them. So they're neither the crystal's gap nor a lone defect's level.", "r²SCAN+rVV10": [4.97, 4.97, 4.85], "HSE06": [5.75, 5.75, 5.62], "with_the_walls_and_no_defect": {"r²SCAN+rVV10": 5.59, "HSE06": 6.35}}, "structure_in_r²SCAN+rVV10": {"about": "The atoms within 3.9 Å of the defect at the lowest of the wall's places, in Å from it.", "atoms": ["Mg 0.000 0.000 0.000", "N -0.557 1.886 0.334", "N -0.558 -1.270 1.440", "N 0.004 -0.625 -1.913", "N 2.115 -0.014 -0.048", "Al 1.873 -0.604 -1.788", "N -2.980 0.007 0.008", "Al -2.399 1.771 0.308", "Al -2.403 -1.189 1.342", "Al 0.076 2.347 1.999", "Al 0.073 -0.612 3.029", "Al 0.073 -2.940 1.001", "Al 2.568 -1.174 1.301", "Al 2.573 1.733 0.286", "Al 0.067 2.955 -1.015", "Al -0.591 -2.319 -2.146", "Al -0.605 0.583 -3.128", "Al -3.068 -0.597 -1.773", "N -0.508 1.161 3.369", "N -0.489 -3.512 -0.702", "N -0.031 2.337 -2.813", "N 1.981 2.337 2.000", "N 1.979 -0.598 3.024", "N 1.974 -2.941 0.989", "N 1.991 2.932 -1.038"]}, "run_times": ["r²SCAN+rVV10 relaxation of the unit cell in our DFT code, with starts or steps proposed by the learned potential PET-MAD, and its Berry phases (4 atoms): 26 s on 8 vCPUs (AMD EPYC).", "r²SCAN+rVV10 relaxations and elastic bands of a clean wall in our DFT code, with starts or steps proposed by the learned potential PET-MAD (108 atoms): 710 s on 8 vCPUs (AMD EPYC).", "r²SCAN+rVV10 single points in our DFT code, with a search for lower electronic states, 3 runs (108 to 216 atoms): 142 to 972 s each on 8 vCPUs (AMD EPYC).", "r²SCAN+rVV10 relaxations and elastic bands of the clean wall in the defect's cell, in our DFT code, with starts or steps proposed by the learned potential PET-MAD (216 atoms): 2,170 s on 16 vCPUs (AMD EPYC).", "r²SCAN+rVV10 relaxations of the defect with the wall at one place, in our DFT code, with starts or steps proposed by the learned potential PET-MAD, 10 runs (216 atoms): 127 to 193 s each on 8 vCPUs (AMD EPYC).", "r²SCAN+rVV10 relaxations in our DFT code, where the defect's forms at the wall's places differed, from each other's: 5 s on 8 vCPUs (AMD EPYC).", "r²SCAN+rVV10 elastic bands of one step of the wall, in our DFT code, with starts or steps proposed by the learned potential PET-MAD, 7 runs (216 atoms): 755 to 1,692 s each on 8 vCPUs (AMD EPYC).", "r²SCAN relaxation of the unit cell in our DFT code, with starts or steps proposed by the learned potential PET-MAD, and its Berry phases (4 atoms): 22 s on 8 vCPUs (AMD EPYC).", "r²SCAN single points in our DFT code, with a search for lower electronic states, 2 runs (216 atoms): 356 to 720 s each on 8 vCPUs (AMD EPYC).", "PBEsol relaxation of the unit cell in our DFT code, with starts or steps proposed by the learned potential PET-MAD, and its Berry phases (4 atoms): 20 s on 8 vCPUs (AMD EPYC).", "PBEsol single points in our DFT code, with a search for lower electronic states, 2 runs (216 atoms): 223 to 494 s each on 8 vCPUs (AMD EPYC).", "LDA relaxation of the unit cell in our DFT code, with starts or steps proposed by the learned potential PET-MAD, and its Berry phases (4 atoms): 17 s on 8 vCPUs (AMD EPYC).", "LDA single points in our DFT code, with a search for lower electronic states, 2 runs (216 atoms): 212 to 490 s each on 8 vCPUs (AMD EPYC).", "HSE06 relaxation of the unit cell in our DFT code, with starts or steps proposed by the learned potential PET-MAD (4 atoms): 19 s on 8 vCPUs (AMD EPYC).", "HSE06 single points in our DFT code, with a search for lower electronic states, 2 runs (216 atoms): 95 to 207 s each on one H200."]}